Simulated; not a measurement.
{"formula": "YCo4Sn4Ge2", "space_group": "I-42m", "property": "orbital make-up of the electronic states", "method": {"name": "r²SCAN, with Löwdin's projections of the states", "program": "our DFT code", "known_error": "In our tests on 61 crystals, our DFT code and VASP agreed within 0.05 eV on a centre and 1 point on a share nine times in ten, but another choice of orbitals often changes a share by 10 to 60% of itself, and typically moves a centre by 0.1 eV, or by 0.3 for an early metal's d and 0.7 for a metal's p."}, "notes": ["Our DFT code projects the states on free atoms' orbitals, made orthogonal by Löwdin's method, and our own script averages over energy, so counts and shares are approximate.", "A shell's centre is the mean energy of the middle 80% of its filled states, over all its element's atoms, and its marks are the means around their 10% and 90% points. Its count includes its share of the bonds, so a formally empty shell has one too.", "Energies are from the Fermi level, and states are counted down to −12 eV, or −17 for Y 4d, Sn 5s, Sn 5p, Ge 4s and Ge 4p. A shell may have gaps between its marks, so its centre is a mean and needn't be a level. Weight in a distant band can pull a mark far out, and the centre too.", "Densities of states are of both spins, and are converged to about 5%, except beside narrow peaks and in dips. Those at the Fermi level are averaged over about 0.1 eV, so beside a steep edge they take in its tail.", "The rest of the states lies in shells that aren't named, such as most elements' outer s, or in no orbital, as between the atoms. Most metals' empty p shells aren't projected on, so their neighbours' counts and shares take in part of that weight.", "The d shell of Y is wide enough to take in part of the neighbours' states, so its weight in the filled states and at the Fermi level can be too high.", "These states are calculated without spin–orbit coupling, which would split Sn 5p.", "The remaining notes are on the crystal's structure and ground state.", "r²SCAN puts the magnetic metals Cr, Fe and Co too low in energy beside many of their compounds, so one that has been made can seem unstable, most of all where that element is among its competing phases. r²SCAN puts grey tin, the reference for Sn, about 0.1 eV per atom too far below white tin, the metal (against the real difference in Mehl et al., arXiv:2010.07168). So a metal's formation energy can be about 0.1 eV too high for each Sn atom, as our fit to measured intermetallics also finds, with a wide scatter. That changes its energy above the hull only where elemental Sn is a competing phase."], "caution": "The crystal's structure or ground state is in some doubt; see the notes after the results.", "structure": {"cell": {"a": 6.352, "c": 9.475}, "sites": [["Y", "2a", 0, 0, 0], ["Co", "8i", 0.1805, 0.1805, 0.4307], ["Sn", "8i", 0.1771, 0.1771, 0.7055], ["Ge", "4c", 0, 0.5, 0]], "relaxed_in": "r²SCAN", "starting_structure": "a calculated one from the Open Quantum Materials Database"}, "values": {"filled_shells": {"Y 4d": {"electrons_per_atom": 2.2, "centre_eV": -3.23, "lower_mark_eV": -8.5, "upper_mark_eV": -0.9}, "Co 3d": {"electrons_per_atom": 8.1, "centre_eV": -1.96, "lower_mark_eV": -3.8, "upper_mark_eV": -0.9}, "Sn 5s": {"electrons_per_atom": 1.4, "centre_eV": -7.92, "lower_mark_eV": -10.8, "upper_mark_eV": -3.5}, "Sn 5p": {"electrons_per_atom": 2.6, "centre_eV": -3.9, "lower_mark_eV": -8.6, "upper_mark_eV": -1.3}, "Ge 4s": {"electrons_per_atom": 1.5, "centre_eV": -9.25, "lower_mark_eV": -11.4, "upper_mark_eV": -4.7}, "Ge 4p": {"electrons_per_atom": 2.8, "centre_eV": -3.97, "lower_mark_eV": -7.9, "upper_mark_eV": -1.4}}, "states_at_the_fermi_level_per_eV_per_atom": 0.41, "mean_states_per_eV_per_atom_in_ranges_from_the_fermi_level": {"−1.5 to 0 eV": 0.83, "−0.3 to 0 eV": 0.46, "0 to 0.3 eV": 0.42, "0 to 1.5 eV": 0.56}, "shares_at_the_fermi_level_percent": {"Co 3d": 58, "Sn 5p": 16, "Ge 4p": 11, "Y 4d": 8, "Sn 5s": 2, "Ge 4s": 1, "the rest": 3}, "states_at_the_fermi_level_per_eV_per_atom_of_its_element": {"Y 4d": 0.38, "Co 3d": 0.67, "Sn 5s": 0.028, "Sn 5p": 0.18, "Ge 4s": 0.029, "Ge 4p": 0.24}}, "ground_state": {"method": "r²SCAN", "program": "our DFT code", "energy_above_hull_meV_per_atom": 90, "magnetic_order": "ferromagnetic"}, "notes_on_the_results": {"notes": ["Within 1.5 eV of the Fermi level the density of states, per eV and atom and averaged over about 0.1 eV, is highest (1.98) at −1.40 eV. It stays above half of that from −2.63 to −1.02 eV, which reaches beyond those 1.5 eV. Within 1.5 eV of the Fermi level it is lowest (0.22) at −0.55 eV.", "The remaining notes are on the crystal's structure and ground state.", "DFT often gives a metal weak moments that the real one lacks, so this one's may not be real."]}, "run_times": {"this_property": ["Our DFT code, r²SCAN single point with density of states (11 atoms, 8×8×8 k-mesh, 14×14×14 k-mesh for the density of states, spin-polarised): 2.3 min on 16 vCPUs (AMD EPYC)."]}}